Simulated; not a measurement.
{"formula": "TiTaRh", "space_group": "Cmcm", "property": "electric field gradients and quadrupole couplings", "method": {"name": "r²SCAN", "program": "dft", "known_error": "In our tests on 74 crystals, 83 quadrupole couplings of various elements lay typically 10% from the measured ones, and within 25% four times in five, though small ones can be far off."}, "notes": ["The gradients are for atoms at rest. Vzz is the tensor's principal value of largest size. A coupling is the size of eQVzz/h, for the isotope's tabulated quadrupole moment Q (Stone, IAEA, INDC(NDS)-0833, 2021).", "Spin–orbit coupling is left out, which can move the gradients at and beside Ta. In our tests it moved some heavy elements' by next to nothing, and Bi's in Bi₂Se₃ by over half."], "caution": "Some of these results are doubtful; see the notes after them.", "values": {"sites": {"Ti": {"Vzz_1e21_V_per_m2": 1.32, "asymmetry": 0.71, "Vzz_axis": "along c", "isotope": "49Ti", "quadrupole_coupling_size_MHz": 7.88, "highest_NQR_line_MHz": 1.6}, "Ta": {"Vzz_1e21_V_per_m2": -8.84, "asymmetry": 0.51, "isotope": "181Ta", "quadrupole_coupling_size_MHz": 678, "highest_NQR_line_MHz": 141}, "Rh": {"Vzz_1e21_V_per_m2": 4.03, "asymmetry": 0.65}}}, "structure": {"cell": {"a": 3.273, "b": 13.267, "c": 4.388}, "sites": [["Ti", "4c", 0, 0.0788, 0.25], ["Ta", "4c", 0, 0.7532, 0.25], ["Rh", "4c", 0, 0.4206, 0.25]], "relaxed_in": "r²SCAN", "starting_structure": "a calculated one from the Alexandria database"}, "ground_state": {"method": "r²SCAN", "program": "dft", "energy_above_hull_meV_per_atom": 53, "magnetic_order": "none"}, "notes_on_the_results": {"notes": ["At Ta and Rh, a coarser mesh of k-points may change the gradient by up to a quarter, or by 0.04 × 10²¹ V/m² where it is small."]}, "run_times": {"this_property": ["r²SCAN single point with electric field gradients (6 atoms, 4,500 k-points): 17 s on 16 vCPUs (AMD EPYC).", "r²SCAN single point with electric field gradients (6 atoms, 1,980 k-points): 34 s on 4 vCPUs (AMD EPYC).", "Together these used 6.8 vCPU-minutes."]}}